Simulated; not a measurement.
{"formula": "Cu3Au", "space_group": "Pm-3m", "property": "the elastic constants, and the bulk, shear and Young's moduli", "method": {"name": "small strains, starting from the crystal as relaxed in r²SCAN", "program": "VASP 6.6.1", "run_in": "r²SCAN", "as_run": ["VASP strained the relaxed crystal, in r²SCAN."], "in_general": "The cell is strained slightly along each independent direction, its atoms are relaxed, and the elastic constants are read from the stresses, in the ground state's own method and magnetic order. The moduli are Hill's means for a dense polycrystal at 0 K. They say how a perfect crystal gives at first, and nothing of when it yields or breaks. Our DFT code, VASP or ABINIT gives the forces and stresses, and our own scripts fit the constants to them. Outside our DFT code they also relax the atoms, and they correct VASP's stress for its cutoff.", "caveats": ["It also exists as a random alloy. This is the ordered form, which has the same cubic axes."]}, "notes": ["VASP strained the relaxed crystal, in r²SCAN."], "structure": {"cell": {"a": 3.732}, "sites": [["Cu", "3c", 0, 0.5, 0.5], ["Au", "1a", 0, 0, 0]], "relaxed_in": "r²SCAN", "starting_structure": "a measured one from the Crystallography Open Database"}, "values": {"bulk_modulus_in_GPa": 161, "shear_modulus_in_GPa": 51, "Young's_modulus_in_GPa": 139}, "notes_on_the_results": {"notes": ["Elastic constants in GPa (atoms relaxed under strains of about 2%): C₁₁ = 200, C₁₂ = 141, C₄₄ = 74.2.", "A polycrystal, by Hill's mean: bulk modulus 161 GPa, shear modulus 51.3 GPa, Young's modulus 139 GPa, Poisson's ratio 0.36."]}, "run_times": {"this_calculation": ["The learned potential PET-OMat, finite-difference Hessian to precondition DFT's relaxation, 2 runs (4 atoms): 1 s each on 4 vCPUs (AMD EPYC).", "VASP, r²SCAN relaxation in a fixed cell for the elastic constants, 2 runs (4 atoms, 20×20×20 k-mesh, 1 step): 3.6 to 4.1 min each on 32 vCPUs (AMD EPYC).", "Together these used 4.1 vCPU-hours."]}}